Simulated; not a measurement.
{"formula": "BaSb2Xe5F22", "space_group": "Fmmm", "property": "surface energy and band edges", "of": {"face": "(1 0 0)", "terminations": ["half a plane of F, with 6 F at 0.76 Å beneath it as cut", "half a plane of F, with BaXe3F6 at 1.51 Å beneath it as cut"]}, "method": {"name": "r²SCAN on a slab", "program": "dft"}, "notes": ["The cut leaves half of one plane on each side, and a face that ends in a whole plane can have very different values.", "The cut breaks 3.2 Ba–F (2.77 to 2.78 Å) and 1.1 Sb–F (1.91 Å) bonds per nm², for the two new faces together.", "The slab's two sides differ, so its energy and stress are their means, and any pair of numbers is in the order of the terminations.", "The slab is bare and stoichiometric. A learned potential (PET-OMat) chose its cut.", "The values leave out spin–orbit coupling.", "The remaining notes are on the crystal's structure and ground state.", "The gap of a halide in r²SCAN is typically 25 to 35% too narrow, by our tests."], "caution": "Some of these results are doubtful; see the notes after them.", "structure": {"cell": {"a": 12.271, "b": 13.779, "c": 13.706}, "sites": [["Ba", "4a", 0, 0, 0], ["Sb", "8d", 0.25, 0, 0.25], ["Xe", "4b", 0, 0, 0.5], ["Xe", "8c", 0, 0.25, 0.25], ["Xe", "8e", 0.25, 0.25, 0], ["F", "8h", 0, 0.3544, 0], ["F", "16m", 0, 0.1787, 0.1215], ["F", "16n", 0.1227, 0, 0.1704], ["F", "16o", 0.1838, 0.1162, 0], ["F", "32p", 0.1857, 0.0971, 0.3284]], "relaxed_in": "r²SCAN", "starting_structure": "a measured one from the Crystallography Open Database", "slab": {"atoms": 180, "thickness_A": 18.4, "surface_cell": {"a": 9.72, "b": 19.43, "gamma": 90.3}}}, "values": {"mean_surface_energy_J_per_m2": null, "ionisation_energy_eV": null, "electron_affinity_eV": null}, "ground_state": {"method": "r²SCAN", "program": "dft", "energy_above_hull_meV_per_atom": 0, "magnetic_order": "none"}, "notes_on_the_results": {"notes": ["As cut, the slab has an electric field inside, from a polar cut or from charge that passes between its sides, and it wasn't relaxed. Another termination of this face needn't have one. Such a field tilts a slab's levels, and makes its energy depend on its thickness. So its figures are unreliable, and none is given as a value."], "on_the_method": {"known_error": "None applies, since it gives no value."}}, "run_times": {"this_property": ["The learned potential PET-OMat, first guess at the structure, which DFT may not use (30 atoms): 12 s on 4 vCPUs (AMD EPYC).", "The learned potential PET-OMat, screening and relaxations of candidate slabs, 5 runs (at most 128 atoms): from 5.2 min (1 face) to 21 min (13 faces) on 16 vCPUs, summing to 49 min.", "r²SCAN single point, 19 runs: from 10 s (60 atoms, 4 k-points, cell with vacuum) to 22 min (150 atoms, 24 k-points, cell with vacuum) on 16 vCPUs, summing to 53 min.", "r²SCAN single point, 4 runs (30 atoms, 36 k-points): 45 to 62 s each on 4 vCPUs (Intel Xeon), summing to 3.4 min.", "r²SCAN relaxation in a fixed cell, 2 runs (4 k-points, cell with vacuum): 33 s (60 atoms, 7 steps) and 35 s (90 atoms, 6 steps) on 16 vCPUs (AMD EPYC).", "r²SCAN single point with band energies (90 atoms, 9 k-points, bands at 10 k-points, cell with vacuum): 91 s on 16 vCPUs (Intel Xeon).", "r²SCAN single point with band energies, 2 runs (30 atoms, bands at 1 k-point): 19 s (2×2×2 k-mesh) and 28 s (16 k-points) on 4 vCPUs (Intel Xeon).", "HSE06 single point with band energies (30 atoms, 2×2×2 k-mesh, bands at 2 k-points): 28 s on 16 vCPUs (AMD EPYC).", "HSE06 single point (60 atoms, 4 k-points, cell with vacuum): 45 s on 16 vCPUs (AMD EPYC).", "Together these used 29 vCPU-hours.", "These runs were for 6 cuts of its faces together."]}}